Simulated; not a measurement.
{"formula": "ScGaO3", "space_group": "C2/c", "property": "band gap under pressure", "method": {"name": "r²SCAN, from cells of slightly less and more volume with the shape and atoms relaxed, at 0 K", "program": "dft", "known_error": "In our tests of r²SCAN on nine mostly stiff crystals without moments, the gap's dE/d ln V was on average 1.0 eV from the measured one and its dE/dP 7 meV per GPa, though a soft crystal's error per GPa can be many times that."}, "notes": ["The remaining notes are on the crystal's structure and ground state.", "The gap in r²SCAN is typically 20 to 30% too narrow, by our tests."], "caution": "The crystal's structure or ground state is in some doubt; see the notes after the results.", "values": {"gap_slope_with_pressure_meV_per_GPa": 34.5, "gap_slope_with_log_volume_eV": -5.73, "least_direct_gap_slope_with_log_volume_eV": -5.57, "hydrostatic_bulk_modulus_GPa": 166}, "structure": {"cell": {"a": 9.753, "b": 9.09, "c": 5.386, "beta": 100.11}, "sites": [["Sc", "4e", 0, 0.0962, 0.25], ["Sc", "4e", 0, 0.7189, 0.25], ["Ga", "8f", 0.1952, 0.4077, 0.3], ["O", "8f", 0.1113, 0.0919, 0.6246], ["O", "8f", 0.1132, 0.2548, 0.1121], ["O", "8f", 0.1381, 0.4243, 0.6118]], "relaxed_in": "r²SCAN", "starting_structure": "a calculated one from the Alexandria database"}, "ground_state": {"method": "r²SCAN", "program": "dft", "energy_above_hull_meV_per_atom": 7, "band_gap_eV": 4.19, "magnetic_order": "none"}, "notes_on_the_results": {"notes": ["With 2% less and more volume (steps of 0.02 in ln V), and the shape and atoms relaxed, the pressure changes by +3.46 and −3.20 GPa, which is a bulk modulus of 166 GPa. Each 1% of volume changes a by 0.38%, b by 0.37% and c by 0.27%, and the angles too.", "The r²SCAN gap changes by +116 meV when squeezed and by −113 meV when stretched, so dE/d ln V is −5.73 eV and dE/dP is 34.5 meV per GPa.", "The least direct gap changes by +112 meV when squeezed and by −111 meV when stretched, so its dE/d ln V is −5.57 eV and its dE/dP is 33.5 meV per GPa.", "The remaining notes are on the crystal's structure and ground state.", "The crystal lies 7 meV per atom above another structure of this formula, one from the Materials Project in space group P6_3cm."]}, "run_times": {"this_property": ["r²SCAN relaxation in a fixed cell, 7 runs (20 atoms, 180 k-points): from 24 s (4 steps) to 48 s (6 steps) on 16 vCPUs, summing to 4.3 min.", "r²SCAN single point with band energies, 3 runs (20 atoms, 48 k-points, bands at 58 k-points): 6 to 8 s each on 16 vCPUs (AMD EPYC), summing to 20 s.", "Together these used 74 vCPU-minutes."]}}